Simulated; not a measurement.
{"material": "amorphous Y₀.₇Si₀.₃O₁.₄₁N₀.₁₆ on SiGe₃", "family": "amorphous insulators on silicon, germanium and other cubic channels", "design": {"channel": "SiGe3", "host": "Y", "guest": "Si", "share": 0.3, "nitrogen": 0.1}, "what": "one periodic stack of amorphous Y₀.₇Si₀.₃O₁.₄₁N₀.₁₆ and SiGe₃(001), with two interfaces", "formula": "Y35Ge64N9O85Si39", "method": "A stack is periodic, with two abrupt interfaces on SiGe₃(001), and has no native oxide, interlayer, hydrogen or fixed charge. The insulator has just enough extra anions to take the electrons of the faces' cut bonds. The channel is an unstrained, ordered cell of eight atoms, and not a random alloy. The insulator was melted and quenched between the faces by the learned potential PET-MAD, with every mass set to 25 u, under restraints that keep the channel whole, its back bonds free of anions, the anions apart and the film unpolarised. Then r²SCAN relaxed it for up to about eight steps at one k-point, with the channel's inner planes held, and lined up the two sides by the potentials at their atoms. The insulator's edges are medians over 6 cells of the glass alone, which PET-MAD quenched and r²SCAN relaxed. They are from PBE0 with 1/ε∞ of exact exchange, in one snapshot of PET-MAD's zero-point and 300 K vibrations. The channel's edges are HSE06's at r²SCAN's lattice, with the valence edge raised as spin–orbit coupling raises r²SCAN's. The code is our DFT code, but for the channel's lattice and spin–orbit shift and the glass's ε∞, which are VASP's.", "check_against_measurements": {"summary": "This method failed its check, against internal photoemission from one group on 12 channels and photoemission from seven groups on silicon. Between channels, a change in the insulator's conduction edge over the channel's valence edge was 0.68 eV off (root mean square), where 0.5 was allowed and predicting no change gives 0.70. A change of insulator was 0.69 eV off for electrons, against 0.64, and 0.87 for holes, against 0.92. Without silica, both were about twice as far off as predicting no change. Against internal photoemission, the conduction edges of insulators other than silica lay 0.5 eV too low on silicon, on average, and 0.5 eV too high on germanium. Barriers for holes were 0.7 eV too high on average, and Al₂O₃'s and HfO₂'s on silicon 0.9 to 2.3 eV too high. Nine of the alloy channels weren't compared, SiGe among them. The channel's gap, which the barrier for electrons subtracts, is unchecked, as are the density, the permittivity and the bonds.", "properties": {}}, "caveats": ["The potential feels no long-range field, and it sets where the ions near the interface end up, and so the interface's dipole. Melting eight pairs again in r²SCAN moved their mean barriers by up to 0.7 eV, and the standard errors leave that out.", "A stack has a gap if r²SCAN gives it over 0.3 eV at its one k-point. The others are averaged in, and the mean is unsound if they are the majority.", "By our own rule, a cell is partly crystallised if its cations' strongest Bragg peak is over half a perfect crystal's. Glassy ones have 0.15 to 0.4 of it, and some lie between.", "The hybrid's gaps of these glasses can miss those of real films by about 2 eV either way. Silica's is 9.9 eV against a measured 8.9 (Afanas'ev and Stesmans, 2000)."], "this_stack": {"electron_barrier_ev": 2.464, "hole_barrier_ev": 2.426, "r2scan_gap_at_one_k_point_ev": 0.406}, "mean_of_all_stacks": {"electron_barrier_ev": 2.541, "hole_barrier_ev": 2.35, "percent_with_a_gap": 90.0}, "partly_crystallised": false, "strongest_bragg_peak_of_the_cations": 0.192, "mean_atom_of_the_channel_faces": {"bonds_to_insulator_anions": 2.0, "bonds_to_insulator_cations": 0.062, "bonds_along_the_face": 0.0, "share_with_under_four_bonds": 0.062}, "largest_force_left_ev_angstrom": 0.699, "quench_ps": 13.8, "structure_from_learned_potential": {"lattice_angstrom": [[11.229, 0.0, 0.0], [0.0, 11.229, 0.0], [0.0, 0.0, 32.292]], "sites_fractional": [["Ge", 0.9444, 0.9702, 0.4331], ["Ge", 0.2648, 0.2535, 0.442], ["Ge", 0.9928, 0.484, 0.4327], ["Ge", 0.2702, 0.7696, 0.4352], ["Ge", 0.4801, 0.9919, 0.4329], ["Ge", 0.7656, 0.2854, 0.4335], ["Ge", 0.5387, 0.5383, 0.4366], ["Ge", 0.7459, 0.755, 0.4265], ["Ge", 0.3598, 0.1227, 0.3892], ["Ge", 0.3828, 0.6315, 0.3909], ["Ge", 0.8628, 0.13, 0.3902], ["Ge", 0.8752, 0.6202, 0.389], ["Si", 0.1423, 0.3749, 0.3933], ["Si", 0.1163, 0.8762, 0.3948], ["Si", 0.6264, 0.3899, 0.3901], ["Si", 0.6228, 0.8855, 0.388], ["Si", 0.2404, 0.9931, 0.3484], ["Si", 0.2543, 0.5025, 0.3494], ["Si", 0.7476, 0.0037, 0.3467], ["Si", 0.7504, 0.4999, 0.3464], ["Ge", 0.0068, 0.253, 0.3504], ["Ge", 0.0031, 0.7504, 0.3487], ["Ge", 0.5002, 0.2516, 0.3502], ["Ge", 0.5037, 0.755, 0.3466], ["Ge", 0.1264, 0.1236, 0.3043], ["Ge", 0.3736, 0.3764, 0.3043], ["Ge", 0.1264, 0.6236, 0.3043], ["Ge", 0.3736, 0.8764, 0.3043], ["Ge", 0.6264, 0.1236, 0.3043], ["Ge", 0.8736, 0.3764, 0.3043], ["Ge", 0.6264, 0.6236, 0.3043], ["Ge", 0.8736, 0.8764, 0.3043], ["Ge", 0.0014, 0.9986, 0.2598], ["Ge", 0.2486, 0.2514, 0.2598], ["Ge", 0.0014, 0.4986, 0.2598], ["Ge", 0.2486, 0.7514, 0.2598], ["Ge", 0.5014, 0.9986, 0.2598], ["Ge", 0.7486, 0.2514, 0.2598], ["Ge", 0.5014, 0.4986, 0.2598], ["Ge", 0.7486, 0.7514, 0.2598], ["Ge", 0.3736, 0.1236, 0.2164], ["Ge", 0.3736, 0.6236, 0.2164], ["Ge", 0.8736, 0.1236, 0.2164], ["Ge", 0.8736, 0.6236, 0.2164], ["Si", 0.1264, 0.3764, 0.2164], ["Si", 0.1264, 0.8764, 0.2164], ["Si", 0.6264, 0.3764, 0.2164], ["Si", 0.6264, 0.8764, 0.2164], ["Si", 0.2486, 0.9986, 0.1739], ["Si", 0.2486, 0.4986, 0.1739], ["Si", 0.7486, 0.9986, 0.1739], ["Si", 0.7486, 0.4986, 0.1739], ["Ge", 0.0014, 0.2514, 0.1739], ["Ge", 0.0014, 0.7514, 0.1739], ["Ge", 0.5014, 0.2514, 0.1739], ["Ge", 0.5014, 0.7514, 0.1739], ["Ge", 0.1264, 0.1236, 0.1304], ["Ge", 0.3736, 0.3764, 0.1304], ["Ge", 0.1264, 0.6236, 0.1304], ["Ge", 0.3736, 0.8764, 0.1304], ["Ge", 0.6264, 0.1236, 0.1304], ["Ge", 0.8736, 0.3764, 0.1304], ["Ge", 0.6264, 0.6236, 0.1304], ["Ge", 0.8736, 0.8764, 0.1304], ["Ge", 0.0006, 0.9968, 0.0838], ["Ge", 0.2558, 0.2482, 0.0827], ["Ge", 0.0059, 0.4978, 0.085], ["Ge", 0.2489, 0.7514, 0.088], ["Ge", 0.5007, 0.0068, 0.0842], ["Ge", 0.7451, 0.2542, 0.0843], ["Ge", 0.5045, 0.4978, 0.0827], ["Ge", 0.7503, 0.7541, 0.0836], ["Ge", 0.3809, 0.1265, 0.0346], ["Ge", 0.3758, 0.6356, 0.0436], ["Ge", 0.8675, 0.122, 0.0412], ["Ge", 0.883, 0.6274, 0.0417], ["Si", 0.1407, 0.3823, 0.0404], ["Si", 0.1337, 0.8712, 0.0428], ["Si", 0.6353, 0.3828, 0.0358], ["Si", 0.6349, 0.8959, 0.0408], ["Si", 0.2656, 0.9741, 0.9988], ["Si", 0.2438, 0.5302, 0.9988], ["Si", 0.7312, 0.03, 0.9908], ["Si", 0.7843, 0.4931, 0.9965], ["Ge", 0.9862, 0.2698, 0.0043], ["Ge", 0.025, 0.7354, 0.9945], ["Ge", 0.5278, 0.2454, 0.9865], ["Ge", 0.4858, 0.7895, 0.0026], ["O", 0.9563, 0.5922, 0.6839], ["Si", 0.158, 0.886, 0.6778], ["Y", 0.6311, 0.1423, 0.7901], ["O", 0.3594, 0.8739, 0.9788], ["Si", 0.1849, 0.556, 0.4993], ["Y", 0.763, 0.8378, 0.8052], ["Y", 0.8127, 0.4843, 0.6545], ["O", 0.0494, 0.7242, 0.6015], ["N", 0.9381, 0.7593, 0.7759], ["O", 0.6276, 0.181, 0.5646], ["N", 0.8895, 0.3914, 0.9816], ["N", 0.2424, 0.5634, 0.8892], ["Y", 0.8177, 0.1484, 0.5326], ["O", 0.1329, 0.0738, 0.5388], ["O", 0.9684, 0.3012, 0.552], ["O", 0.263, 0.6422, 0.4687], ["Si", 0.8754, 0.4103, 0.5654], ["O", 0.4403, 0.6315, 0.5657], ["Y", 0.4601, 0.8377, 0.7957], ["O", 0.0786, 0.0537, 0.7733], ["O", 0.7224, 0.514, 0.8478], ["Y", 0.3218, 0.0512, 0.6323], ["Y", 0.188, 0.2806, 0.5556], ["Y", 0.2017, 0.3022, 0.6686], ["O", 0.8981, 0.5073, 0.7753], ["O", 0.2797, 0.9597, 0.8088], ["Si", 0.7861, 0.1953, 0.7063], ["Si", 0.0126, 0.1792, 0.7623], ["Y", 0.7643, 0.1001, 0.8794], ["Y", 0.1312, 0.148, 0.847], ["O", 0.4781, 0.2753, 0.7684], ["N", 0.961, 0.8709, 0.5352], ["O", 0.7284, 0.8708, 0.7368], ["O", 0.5351, 0.5895, 0.8821], ["O", 0.1453, 0.7873, 0.8366], ["O", 0.2945, 0.6407, 0.6361], ["Y", 0.1282, 0.8455, 0.7715], ["O", 0.8004, 0.8042, 0.6375], ["O", 0.7057, 0.2388, 0.481], ["O", 0.9531, 0.412, 0.8985], ["O", 0.8697, 0.1768, 0.748], ["O", 0.1824, 0.9758, 0.8834], ["Si", 0.6485, 0.6367, 0.8548], ["Y", 0.3081, 0.107, 0.7505], ["O", 0.9524, 0.0708, 0.8745], ["O", 0.553, 0.3195, 0.6335], ["O", 0.976, 0.0505, 0.4807], ["O", 0.7402, 0.7353, 0.8753], ["O", 0.2758, 0.2354, 0.8017], ["Y", 0.0537, 0.5897, 0.9067], ["O", 0.5367, 0.4832, 0.4869], ["O", 0.793, 0.9693, 0.9496], ["Y", 0.5087, 0.2836, 0.5036], ["Y", 0.315, 0.0232, 0.511], ["Si", 0.6334, 0.3081, 0.5915], ["O", 0.3648, 0.2095, 0.6894], ["O", 0.1344, 0.6113, 0.9777], ["O", 0.7816, 0.7281, 0.5226], ["O", 0.5647, 0.4053, 0.5616], ["O", 0.579, 0.7506, 0.6577], ["Y", 0.9514, 0.2107, 0.6234], ["Si", 0.6799, 0.7387, 0.6202], ["O", 0.6074, 0.7091, 0.813], ["Y", 0.8735, 0.3907, 0.8322], ["O", 0.4091, 0.317, 0.4455], ["Y", 0.3145, 0.6229, 0.7205], ["O", 0.8945, 0.065, 0.5857], ["O", 0.7454, 0.569, 0.9563], ["O", 0.8443, 0.1264, 0.669], ["O", 0.1896, 0.7723, 0.7064], ["Si", 0.577, 0.6516, 0.6968], ["O", 0.8153, 0.4941, 0.531], ["O", 0.7676, 0.279, 0.9175], ["O", 0.3088, 0.7308, 0.7782], ["O", 0.2472, 0.4049, 0.6088], ["O", 0.0129, 0.8949, 0.6795], ["O", 0.1995, 0.4829, 0.6955], ["O", 0.9524, 0.5068, 0.5931], ["Y", 0.8676, 0.7614, 0.7069], ["O", 0.7324, 0.9709, 0.524], ["O", 0.3774, 0.9396, 0.5679], ["O", 0.9822, 0.212, 0.9499], ["O", 0.6301, 0.1217, 0.9738], ["N", 0.6706, 0.9919, 0.8293], ["O", 0.1579, 0.1746, 0.6199], ["O", 0.0088, 0.2632, 0.8037], ["Y", 0.3926, 0.6762, 0.9157], ["O", 0.6971, 0.5978, 0.6096], ["Si", 0.9783, 0.6216, 0.7915], ["O", 0.4717, 0.9968, 0.7529], ["O", 0.3563, 0.2014, 0.5387], ["O", 0.4939, 0.5314, 0.6868], ["Y", 0.2338, 0.5997, 0.8223], ["O", 0.3364, 0.4664, 0.7825], ["O", 0.1085, 0.5955, 0.7674], ["O", 0.641, 0.6605, 0.4535], ["N", 0.9743, 0.7728, 0.9419], ["O", 0.3655, 0.8104, 0.8642], ["O", 0.0031, 0.3711, 0.6608], ["O", 0.6521, 0.1413, 0.7175], ["Si", 0.0604, 0.9693, 0.5141], ["Y", 0.4219, 0.5012, 0.6129], ["Y", 0.6277, 0.5957, 0.5371], ["O", 0.5006, 0.7338, 0.7286], ["O", 0.7508, 0.3361, 0.6986], ["Y", 0.5821, 0.9418, 0.7004], ["O", 0.5521, 0.7499, 0.9545], ["O", 0.3769, 0.8784, 0.4543], ["O", 0.2003, 0.8944, 0.6292], ["O", 0.8928, 0.3707, 0.4491], ["Y", 0.9635, 0.6542, 0.5435], ["N", 0.7177, 0.2584, 0.8361], ["O", 0.4359, 0.3546, 0.8477], ["Si", 0.8951, 0.325, 0.9334], ["O", 0.4963, 0.2994, 0.9357], ["O", 0.0441, 0.5593, 0.4794], ["N", 0.841, 0.8588, 0.4567], ["O", 0.1671, 0.6294, 0.5419], ["Y", 0.615, 0.3724, 0.8808], ["O", 0.7154, 0.6152, 0.7011], ["O", 0.4952, 0.0664, 0.4811], ["Y", 0.0247, 0.9838, 0.9288], ["Y", 0.1065, 0.5621, 0.6356], ["Y", 0.3187, 0.3762, 0.9066], ["Y", 0.9622, 0.895, 0.6103], ["Y", 0.7567, 0.7572, 0.9405], ["O", 0.2217, 0.4205, 0.5062], ["O", 0.0945, 0.2475, 0.7276], ["O", 0.3385, 0.496, 0.9635], ["Y", 0.0281, 0.4473, 0.7267], ["O", 0.1848, 0.2646, 0.8914], ["O", 0.5125, 0.0087, 0.6391], ["O", 0.0091, 0.5845, 0.8395], ["Y", 0.5356, 0.3099, 0.7006], ["N", 0.7819, 0.3363, 0.5986], ["O", 0.6262, 0.8021, 0.58], ["O", 0.2336, 0.9983, 0.6973], ["Si", 0.3805, 0.3382, 0.801], ["Y", 0.5714, 0.983, 0.574], ["Si", 0.2441, 0.8843, 0.852], ["O", 0.1723, 0.0318, 0.9678], ["Y", 0.2856, 0.7495, 0.5817], ["Si", 0.8229, 0.8626, 0.5117], ["O", 0.167, 0.8991, 0.4904]]}, "structure_after_r2scan": {"lattice_angstrom": [[11.229, 0.0, 0.0], [0.0, 11.229, 0.0], [0.0, 0.0, 32.292]], "sites_fractional": [["Ge", 0.9406, 0.96, 0.435], ["Ge", 0.2492, 0.2599, 0.4527], ["Ge", 0.9899, 0.4738, 0.4325], ["Ge", 0.2649, 0.7646, 0.4374], ["Ge", 0.4818, 0.9834, 0.4364], ["Ge", 0.7663, 0.277, 0.4345], ["Ge", 0.5368, 0.5296, 0.4369], ["Ge", 0.7415, 0.7451, 0.428], ["Ge", 0.3758, 0.1227, 0.39], ["Ge", 0.3791, 0.6272, 0.3932], ["Ge", 0.8634, 0.1222, 0.3919], ["Ge", 0.8758, 0.6167, 0.389], ["Si", 0.1434, 0.3662, 0.3923], ["Si", 0.1149, 0.8737, 0.3968], ["Si", 0.6314, 0.3867, 0.391], ["Si", 0.6206, 0.8788, 0.3882], ["Si", 0.2412, 0.9967, 0.3505], ["Si", 0.2522, 0.5006, 0.3497], ["Si", 0.7453, 0.0012, 0.3473], ["Si", 0.7505, 0.4987, 0.3462], ["Ge", 0.0034, 0.2496, 0.3503], ["Ge", 0.0033, 0.7504, 0.3489], ["Ge", 0.5042, 0.2544, 0.3498], ["Ge", 0.4986, 0.7502, 0.3474], ["Ge", 0.1264, 0.1236, 0.3043], ["Ge", 0.3736, 0.3764, 0.3043], ["Ge", 0.1264, 0.6236, 0.3043], ["Ge", 0.3736, 0.8764, 0.3043], ["Ge", 0.6264, 0.1236, 0.3043], ["Ge", 0.8736, 0.3764, 0.3043], ["Ge", 0.6264, 0.6236, 0.3043], ["Ge", 0.8736, 0.8764, 0.3043], ["Ge", 0.0014, 0.9986, 0.2598], ["Ge", 0.2486, 0.2514, 0.2598], ["Ge", 0.0014, 0.4986, 0.2598], ["Ge", 0.2486, 0.7514, 0.2598], ["Ge", 0.5014, 0.9986, 0.2598], ["Ge", 0.7486, 0.2514, 0.2598], ["Ge", 0.5014, 0.4986, 0.2598], ["Ge", 0.7486, 0.7514, 0.2598], ["Ge", 0.3736, 0.1236, 0.2164], ["Ge", 0.3736, 0.6236, 0.2164], ["Ge", 0.8736, 0.1236, 0.2164], ["Ge", 0.8736, 0.6236, 0.2164], ["Si", 0.1264, 0.3764, 0.2164], ["Si", 0.1264, 0.8764, 0.2164], ["Si", 0.6264, 0.3764, 0.2164], ["Si", 0.6264, 0.8764, 0.2164], ["Si", 0.2486, 0.9986, 0.1739], ["Si", 0.2486, 0.4986, 0.1739], ["Si", 0.7486, 0.9986, 0.1739], ["Si", 0.7486, 0.4986, 0.1739], ["Ge", 0.0014, 0.2514, 0.1739], ["Ge", 0.0014, 0.7514, 0.1739], ["Ge", 0.5014, 0.2514, 0.1739], ["Ge", 0.5014, 0.7514, 0.1739], ["Ge", 0.1264, 0.1236, 0.1304], ["Ge", 0.3736, 0.3764, 0.1304], ["Ge", 0.1264, 0.6236, 0.1304], ["Ge", 0.3736, 0.8764, 0.1304], ["Ge", 0.6264, 0.1236, 0.1304], ["Ge", 0.8736, 0.3764, 0.1304], ["Ge", 0.6264, 0.6236, 0.1304], ["Ge", 0.8736, 0.8764, 0.1304], ["Ge", 0.0004, 0.9954, 0.085], ["Ge", 0.2544, 0.248, 0.0841], ["Ge", 0.005, 0.4972, 0.0865], ["Ge", 0.2492, 0.7498, 0.0884], ["Ge", 0.4997, 0.0067, 0.0849], ["Ge", 0.7451, 0.2523, 0.0848], ["Ge", 0.5026, 0.4977, 0.0837], ["Ge", 0.7501, 0.7529, 0.0849], ["Ge", 0.3774, 0.1265, 0.0362], ["Ge", 0.373, 0.631, 0.0435], ["Ge", 0.8666, 0.1171, 0.0419], ["Ge", 0.8815, 0.6249, 0.0435], ["Si", 0.136, 0.3794, 0.0424], ["Si", 0.1295, 0.8678, 0.0442], ["Si", 0.6318, 0.3813, 0.0375], ["Si", 0.6314, 0.8892, 0.0424], ["Si", 0.2619, 0.9735, 0.0021], ["Si", 0.2386, 0.5231, 0.0006], ["Si", 0.7265, 0.0235, 0.9939], ["Si", 0.7808, 0.49, 0.9996], ["Ge", 0.9824, 0.2678, 0.0068], ["Ge", 0.0228, 0.7298, 0.9958], ["Ge", 0.5247, 0.2423, 0.99], ["Ge", 0.4819, 0.7856, 0.0033], ["O", 0.9477, 0.5703, 0.6842], ["Si", 0.1525, 0.8639, 0.6776], ["Y", 0.6472, 0.1281, 0.7905], ["O", 0.358, 0.8758, 0.983], ["Si", 0.1827, 0.5433, 0.4991], ["Y", 0.7577, 0.8192, 0.8055], ["Y", 0.8057, 0.4636, 0.6541], ["O", 0.0283, 0.7011, 0.6031], ["N", 0.9318, 0.7383, 0.7767], ["O", 0.6219, 0.1637, 0.5646], ["N", 0.8838, 0.3872, 0.9845], ["N", 0.2371, 0.5477, 0.8904], ["Y", 0.8145, 0.1284, 0.5318], ["O", 0.1295, 0.0535, 0.5419], ["O", 0.9625, 0.2794, 0.5514], ["O", 0.2608, 0.6415, 0.4735], ["Si", 0.8699, 0.3884, 0.565], ["O", 0.4386, 0.6108, 0.5666], ["Y", 0.4508, 0.8088, 0.7926], ["O", 0.069, 0.0317, 0.7742], ["O", 0.7191, 0.4963, 0.8487], ["Y", 0.3123, 0.0268, 0.6297], ["Y", 0.1815, 0.2607, 0.5574], ["Y", 0.1955, 0.2801, 0.6695], ["O", 0.8904, 0.4855, 0.7757], ["O", 0.2733, 0.9348, 0.8081], ["Si", 0.7814, 0.1728, 0.7061], ["Si", 0.0033, 0.1569, 0.7628], ["Y", 0.7679, 0.0878, 0.8814], ["Y", 0.1304, 0.1279, 0.8457], ["O", 0.4836, 0.2552, 0.7704], ["N", 0.9585, 0.8518, 0.5363], ["O", 0.7183, 0.8476, 0.7376], ["O", 0.5347, 0.5714, 0.8846], ["O", 0.14, 0.7649, 0.8387], ["O", 0.288, 0.618, 0.6356], ["Y", 0.1199, 0.8222, 0.7722], ["O", 0.7847, 0.79, 0.6404], ["O", 0.7044, 0.227, 0.4815], ["O", 0.9474, 0.4078, 0.9015], ["O", 0.8577, 0.152, 0.7499], ["O", 0.1833, 0.9561, 0.8839], ["Si", 0.6459, 0.6187, 0.8561], ["Y", 0.3065, 0.0819, 0.7493], ["O", 0.9561, 0.0616, 0.8774], ["O", 0.5506, 0.302, 0.6341], ["O", 0.9705, 0.0364, 0.484], ["O", 0.738, 0.7169, 0.8766], ["O", 0.2778, 0.2085, 0.8012], ["Y", 0.0497, 0.5851, 0.9058], ["O", 0.5319, 0.4679, 0.4866], ["O", 0.7824, 0.9621, 0.9522], ["Y", 0.5099, 0.2671, 0.5049], ["Y", 0.3091, 0.0101, 0.5116], ["Si", 0.6295, 0.2893, 0.5918], ["O", 0.3598, 0.1925, 0.6917], ["O", 0.1319, 0.6074, 0.9797], ["O", 0.7783, 0.7109, 0.5241], ["O", 0.5611, 0.387, 0.562], ["O", 0.5662, 0.7267, 0.6585], ["Y", 0.9456, 0.1903, 0.6234], ["Si", 0.6687, 0.7204, 0.6212], ["O", 0.6012, 0.6921, 0.8152], ["Y", 0.8731, 0.3752, 0.8341], ["O", 0.4026, 0.2927, 0.4471], ["Y", 0.3051, 0.5988, 0.7206], ["O", 0.8854, 0.0458, 0.5861], ["O", 0.74, 0.5685, 0.9605], ["O", 0.845, 0.1024, 0.6701], ["O", 0.1867, 0.7535, 0.7074], ["Si", 0.5679, 0.6266, 0.6972], ["O", 0.8087, 0.4744, 0.5315], ["O", 0.7642, 0.2691, 0.9205], ["O", 0.2986, 0.7037, 0.7792], ["O", 0.2434, 0.3819, 0.6092], ["O", 0.0072, 0.8703, 0.6796], ["O", 0.1905, 0.4604, 0.6956], ["O", 0.9483, 0.4825, 0.5926], ["Y", 0.8587, 0.7382, 0.7075], ["O", 0.7285, 0.9511, 0.5254], ["O", 0.3705, 0.9215, 0.5676], ["O", 0.9805, 0.2102, 0.953], ["O", 0.6254, 0.1178, 0.9799], ["N", 0.6861, 0.9816, 0.8308], ["O", 0.1521, 0.1551, 0.6198], ["O", 0.0031, 0.2425, 0.804], ["Y", 0.3904, 0.6596, 0.9153], ["O", 0.6912, 0.5806, 0.6102], ["Si", 0.9715, 0.5997, 0.7909], ["O", 0.4642, 0.968, 0.7508], ["O", 0.351, 0.1877, 0.5401], ["O", 0.4855, 0.5061, 0.6871], ["Y", 0.2253, 0.5712, 0.8222], ["O", 0.3311, 0.4403, 0.7836], ["O", 0.1008, 0.5725, 0.767], ["O", 0.6362, 0.6522, 0.4554], ["N", 0.9706, 0.7676, 0.944], ["O", 0.3634, 0.7916, 0.8646], ["O", 0.9986, 0.3509, 0.6602], ["O", 0.6466, 0.1199, 0.7161], ["Si", 0.0564, 0.952, 0.516], ["Y", 0.4176, 0.4786, 0.6135], ["Y", 0.6248, 0.5779, 0.5372], ["O", 0.4919, 0.7035, 0.7305], ["O", 0.7505, 0.3142, 0.699], ["Y", 0.579, 0.9246, 0.6991], ["O", 0.5442, 0.7442, 0.955], ["O", 0.3747, 0.8725, 0.4563], ["O", 0.1961, 0.8664, 0.629], ["O", 0.8924, 0.3627, 0.4512], ["Y", 0.9571, 0.6333, 0.5444], ["N", 0.7188, 0.2435, 0.8387], ["O", 0.4309, 0.3325, 0.8491], ["Si", 0.8904, 0.3198, 0.9361], ["O", 0.4919, 0.2883, 0.9386], ["O", 0.043, 0.5481, 0.4796], ["N", 0.8379, 0.8462, 0.4583], ["O", 0.1634, 0.5995, 0.5449], ["Y", 0.611, 0.355, 0.8815], ["O", 0.7065, 0.5917, 0.7014], ["O", 0.4965, 0.0524, 0.4855], ["Y", 0.0312, 0.9731, 0.9297], ["Y", 0.0997, 0.54, 0.6349], ["Y", 0.3128, 0.3587, 0.9076], ["Y", 0.9485, 0.874, 0.6116], ["Y", 0.7509, 0.752, 0.9409], ["O", 0.2224, 0.4043, 0.5008], ["O", 0.0809, 0.2251, 0.7272], ["O", 0.329, 0.4772, 0.9658], ["Y", 0.0176, 0.425, 0.7261], ["O", 0.1813, 0.2467, 0.8899], ["O", 0.504, 0.9897, 0.6382], ["O", 0.0044, 0.5622, 0.8391], ["Y", 0.5302, 0.2895, 0.7015], ["N", 0.7775, 0.3161, 0.599], ["O", 0.6166, 0.7853, 0.5812], ["O", 0.2251, 0.9804, 0.6954], ["Si", 0.3805, 0.3135, 0.8015], ["Y", 0.5652, 0.9662, 0.5731], ["Si", 0.2411, 0.8627, 0.8519], ["O", 0.1722, 0.0308, 0.9697], ["Y", 0.288, 0.7271, 0.581], ["Si", 0.8207, 0.8448, 0.5128], ["O", 0.1634, 0.8852, 0.4911]]}, "definitions": "The barrier for holes is the channel's valence edge less the insulator's, and that for electrons is the insulator's conduction edge less the channel's. By our own rule, the glass's valence edge passes over one filled level for every 20 anions, which in oxides usually puts it 0.2 to 0.7 eV under the highest, and with nitrogen can put it further. Its conduction edge passes over up to as many empty levels that are spread over fewer than ten atoms.", "run_times": ["r²SCAN and HSE06 on the channel's crystal in our DFT code (8 atoms): 227 s on 16 vCPUs (AMD EPYC).", "melt, quench and vibrations of the glass with PET-MAD, 6 runs (103 atoms): 1,673 to 2,345 s each on 4 vCPUs (AMD EPYC).", "r²SCAN relaxation of the glass in our DFT code, 6 runs (103 atoms): 147 to 451 s each on 16 vCPUs (AMD EPYC, Intel Xeon).", "levels of the glass in our DFT code, once with HSE06 and twice with dielectric-dependent PBE0, 6 runs (103 atoms): 207 to 325 s each on 16 vCPUs (AMD EPYC, Intel Xeon).", "melt and quench of the insulator on the channel with PET-MAD, 10 runs (232 atoms): 556 to 2,090 s each on 16 vCPUs (AMD EPYC, Intel Xeon).", "r²SCAN relaxation of the stack in our DFT code, 10 runs (232 atoms): 200 to 731 s each on 16 vCPUs (AMD EPYC, Intel Xeon)."]}